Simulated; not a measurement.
{"formula": "HfAg", "space_group": "P4/nmm", "property": "phonon-limited electrical resistivity", "method": {"name": "Harmonic phonons and their coupling to the electrons by linear response in r²SCAN, without spin–orbit coupling, and then the Boltzmann equation, whose result our own script scales to the converged plasma energy", "program": "dft", "known_error": "In our tests it gave 0.35 to 1.6 times the measured resistivities of 37 compounds, and typically 0.85 times."}, "notes": ["The mesh of phonons stands for a supercell 12 Å wide. The electrons' smearing of 0.4 eV, with which the phonons were calculated, can hide a weak charge-density wave. For the sums over the Fermi surface, the phonons and their coupling were interpolated onto a much denser mesh.", "The resistivity that is given without an axis is the inverse of the conductivity's mean over directions, the mean free path is a mean too, and the plasma energy a root mean square.", "The mean free path isn't scaled to the converged plasma energy, and its convergence with the mesh for the Fermi surface wasn't checked. With an eighth of the points on the mesh for the Fermi surface, the resistivity comes out within 1%, and the wire's differs by under 1%. The full mesh's density of states is within 3% of the converged one. The phonons' own mesh wasn't refined. At q = (0, 0, 0.5), q = (0.5, 0, 0), q = (0.5, 0, 0.5) and q = (0.5, 0.5, 0) in the reciprocal axes of the cell that is given, where a distortion would double the primitive cell, the phonons are merely interpolated, so an instability there could be missed.", "In our tests on 20 superconductors, λ in r²SCAN was typically 1.5 times the value inferred from experiment."], "structure": {"origin_choice": 2, "cell": {"a": 3.423, "c": 6.592}, "sites": [["Hf", "2c", 0.25, 0.25, 0.1415], ["Ag", "2c", 0.25, 0.25, 0.6145]], "relaxed_in": "r²SCAN", "starting_structure": "a calculated one from the Materials Project"}, "values": {"resistivity_300K_microohm_cm": 17, "resistivity_by_axis_300K_microohm_cm": {"a": 15, "c": 22}, "resistivity_rise_300K_percent_per_K": 0.35, "resistivity_77K_microohm_cm": 3.2, "resistivity_of_8nm_wire_along_best_of_three_axes_300K_microohm_cm": 29, "current_weighted_mean_free_path_300K_nm": 8.5, "drude_lifetime_300K_fs": 15, "electronic_thermal_conductivity_by_wiedemann_franz_300K_W_per_m_K": 43, "plasma_energy_eV": 4.4, "plasma_energy_by_axis_eV": {"a": 4.7, "c": 3.8}, "root_mean_square_fermi_speed_1e6_m_per_s": 0.52, "states_of_both_spins_at_fermi_level_per_eV_per_atom": 0.53, "electron_phonon_coupling_lambda": 0.27, "transport_electron_phonon_coupling": 0.29, "phonon_energy_below_which_half_of_the_transport_coupling_lies_meV": 12, "phonon_energy_below_which_half_of_the_resistivity_at_77K_lies_meV": 11}, "ground_state": {"method": "r²SCAN", "program": "dft", "energy_above_hull_meV_per_atom": 0, "magnetic_order": "none"}, "notes_on_the_results": {"notes": ["In μΩ cm, the resistivity is 1207 times the transport coupling, λ_tr, over the square of the plasma energy in eV, times 0.98 for how fully 300 K excites the phonons, and times 0.98 for the rest: the current favours the states that scatter least, and the bands change within kT of the Fermi level. The rise with temperature and the value at 77 K are by Ziman's formula, which at 77 K lay 10 to 80% above the full Boltzmann equation in our tests.", "The wire is a square one along a, the best of three directions at right angles, whose walls scatter every electron diffusely. Wires in other directions may differ: in our two tests on cubic metals, they gave up to 7% more in NiAl, and about twice as much in ReO₃."]}, "run_times": {"this_property": ["r²SCAN single point (4 atoms, 128 k-points): 7 s on 4 vCPUs (Intel Xeon Platinum 8259CL).", "r²SCAN relaxation, 2 runs (4 atoms, 4 steps): 5 s (486 k-points) and 15 s (2,700 k-points) on 4 vCPUs (Intel Xeon 6975P-C).", "r²SCAN DFPT electron–phonon coupling with its ground state, Boltzmann resistivity and Eliashberg equations (4 atoms, 486 k-points, 18-point q-mesh, 9,216-point fine k- and q-mesh): 29 min on 16 vCPUs (AMD EPYC).", "Together these used 7.7 vCPU-hours."]}}